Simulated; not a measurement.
{"formula": "BaNiC2", "space_group": "Amm2", "property": "infrared spectrum", "method": {"name": "r²SCAN, from the harmonic vibrations at Γ and the Born charges", "program": "dft", "known_error": "In our tests of r²SCAN on 200 measured infrared and Raman lines of 41 crystals, half of the frequencies were within 1.6% and nine in ten within 7%, soft ones worst, but no intensity was compared with a measurement."}, "notes": ["Only a few kinds of bond are examined in naming a mode's motion, so it may also stretch others.", "The lines are at their harmonic, transverse frequencies. Stability away from Γ wasn't calculated. Intensities are areas, averaged over directions and for a mole of the formula as it's written. A relative one has the largest as 100, and is null where symmetry forbids the line. Brackets give the direction of the field that is absorbed. Only the main shares of the kinetic energy are given.", "The remaining notes are on the crystal's structure and ground state.", "In an intermetallic compound, boride, carbide or silicide of a transition metal, the gap in r²SCAN can be too wide as well as too narrow."], "caution": "The crystal's structure or ground state is in some doubt; see the notes after the results.", "structure": {"cell": {"a": 4.395, "b": 4.628, "c": 6.192}, "sites": [["Ba", "2a", 0, 0, 0], ["Ni", "2b", 0.5, 0, 0.3761], ["C", "4e", 0.5, 0.1431, 0.6822]], "relaxed_in": "r²SCAN", "starting_structure": "a calculated one from the Alexandria database"}, "values": {"infrared_active_lines": 8, "strongest_line_cm-1": 146, "its_intensity_km_per_mol": 254, "total_intensity_km_per_mol": 785, "highest_polar_longitudinal_frequency_cm-1": 1526, "lines": [{"frequency_cm-1": 129, "symmetry": "A1 (∥ c)", "relative_intensity": 43, "raman_active": true, "kinetic_energy": "Ni 51%, Ba 37%"}, {"frequency_cm-1": 133, "symmetry": "B2 (∥ b)", "relative_intensity": 41, "raman_active": true, "kinetic_energy": "Ni 49%, Ba 37%"}, {"frequency_cm-1": 146, "symmetry": "B1 (∥ a)", "relative_intensity": 100, "raman_active": true, "kinetic_energy": "Ni 56%, Ba 36%"}, {"frequency_cm-1": 379, "symmetry": "B1 (∥ a)", "relative_intensity": 64, "raman_active": true, "kinetic_energy": "C 82%, Ni 17%", "motion": "shifts C₂ groups"}, {"frequency_cm-1": 409, "symmetry": "B2 (∥ b)", "relative_intensity": 0, "raman_active": true, "kinetic_energy": "C 76%, Ni 24%", "motion": "shifts C₂ groups"}, {"frequency_cm-1": 423, "symmetry": "A1 (∥ c)", "relative_intensity": 10, "raman_active": true, "kinetic_energy": "C 77%, Ni 22%", "motion": "shifts C₂ groups"}, {"frequency_cm-1": 438, "symmetry": "A2", "relative_intensity": null, "raman_active": true, "kinetic_energy": "C 100%", "motion": "turns C₂ groups"}, {"frequency_cm-1": 531, "symmetry": "B2 (∥ b)", "relative_intensity": 39, "raman_active": true, "kinetic_energy": "C 100%", "motion": "turns C₂ groups"}, {"frequency_cm-1": 1526, "symmetry": "A1 (∥ c)", "relative_intensity": 12, "raman_active": true, "kinetic_energy": "C 100%", "motion": "stretches C–C"}]}, "ground_state": {"method": "r²SCAN", "program": "dft", "energy_above_hull_meV_per_atom": 51, "magnetic_order": "none"}, "notes_on_the_results": {"notes": ["By symmetry, the optical modes are A2, seen in Raman spectra alone; and 3A1 + 2B1 + 3B2, seen in both Raman and infrared spectra.", "The Born charges, as means over directions and each element's atoms, are 2.95 for Ba, −1.90 for Ni and −0.52 for C. A line's dipole needn't follow from the mean Born charges, since their principal values run from 2.27 to 4.12 for Ba, from −2.37 to −1.64 for Ni and from −1.24 to 0.09 for C.", "The remaining notes are on the crystal's structure and ground state.", "Another structure of this formula, one from our own calculations in space group P4/nmm, lies 22 meV per atom below the crystal."]}, "run_times": {"this_property": ["r²SCAN DFPT Γ-point phonons, permittivity and Born charges with their ground state (4 atoms, 576 k-points, 2,352-point k-mesh for the density and further k-points of its own for the field's response): 40 s on 16 vCPUs (AMD EPYC)."]}}